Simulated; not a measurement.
{"formula": "C8H12CdN10O2", "space_group": "Cc", "property": "electric field gradients and quadrupole couplings", "method": {"name": "r²SCAN+rVV10", "program": "dft", "known_error": "In our tests on 74 crystals, 83 quadrupole couplings of various elements lay typically 10% from the measured ones, and within 25% four times in five, though small ones can be far off."}, "notes": ["The gradients are for atoms at rest. Vzz is the tensor's principal value of largest size. A coupling is the size of eQVzz/h, for the isotope's tabulated quadrupole moment Q (Stone, IAEA, INDC(NDS)-0833, 2021). A site's number counts its element's sites in the structure's order.", "Our tests had no ²H, and no ¹⁴N in a molecule. Where water or a CH₃, NH₃ or NH₄ group turns, a measured coupling is an average, and can be far smaller.", "The remaining notes are on the crystal's structure and ground state.", "The gap in r²SCAN+rVV10 is typically 20 to 30% too narrow, by our tests."], "caution": "Some of these results are doubtful; see the notes after them.", "structure": {"cell": {"a": 9.07, "b": 18.786, "c": 8.428, "beta": 112.75}, "sites": [["Cd", "4a", -0.0017, 0.1322, -0.0008], ["C", "4a", 0.004, 0.016, 0.698], ["C", "4a", 0.0082, 0.4379, 0.8308], ["C", "4a", 0.1598, 0.4375, 0.7918], ["C", "4a", 0.2819, 0.4856, 0.9174], ["C", "4a", 0.2849, 0.2345, 0.2862], ["C", "4a", 0.3125, 0.1751, 0.7201], ["C", "4a", 0.3298, 0.226, 0.5908], ["C", "4a", 0.4639, 0.1717, 0.8841], ["O", "4a", 0.2794, 0.4494, 0.3948], ["O", "4a", 0.3755, 0.2878, 0.6294], ["N", "4a", 0.0501, 0.0518, 0.2111], ["N", "4a", 0.0896, 0.0517, 0.8418], ["N", "4a", 0.1693, 0.057, 0.3674], ["N", "4a", 0.1927, 0.0037, 0.9452], ["N", "4a", 0.2082, 0.2095, 0.1264], ["N", "4a", 0.2292, 0.2587, 0.0212], ["N", "4a", 0.2892, 0.1985, 0.4297], ["N", "4a", 0.3156, 0.3099, 0.1131], ["N", "4a", 0.3533, 0.2966, 0.2813], ["N", "4a", 0.388, 0.4522, 0.0589], ["H", "4a", -0.0037, 0.2753, 0.4395], ["H", "4a", 0.0641, 0.3508, 0.3596], ["H", "4a", 0.0322, 0.4162, 0.9587], ["H", "4a", 0.1335, 0.4588, 0.6631], ["H", "4a", 0.2063, 0.3835, 0.7978], ["H", "4a", 0.2142, 0.1956, 0.752], ["H", "4a", 0.2785, 0.1224, 0.6636], ["H", "4a", 0.2497, 0.1462, 0.4113], ["H", "4a", 0.3706, 0.3982, 0.0701], ["H", "4a", 0.4423, 0.138, 0.9783], ["H", "4a", 0.4151, 0.094, 0.236], ["H", "4a", 0.4618, 0.0082, 0.3244]], "relaxed_in": "r²SCAN+rVV10", "starting_structure": "a measured one from the Crystallography Open Database"}, "values": {"sites": {"Cd": {"Vzz_1e21_V_per_m2": -9.14, "asymmetry": 0.7}, "C1": {"Vzz_1e21_V_per_m2": -0.89, "asymmetry": 0.81}, "C2": {"Vzz_1e21_V_per_m2": 1.2, "asymmetry": 0.1}, "C3": {"Vzz_1e21_V_per_m2": -1.0, "asymmetry": 0.91}, "C4": {"Vzz_1e21_V_per_m2": 3.86, "asymmetry": 0.76}, "C5": {"Vzz_1e21_V_per_m2": -0.8, "asymmetry": 0.91}, "C6": {"Vzz_1e21_V_per_m2": 1.04, "asymmetry": 0.79}, "C7": {"Vzz_1e21_V_per_m2": 3.88, "asymmetry": 0.77}, "C8": {"Vzz_1e21_V_per_m2": 1.13, "asymmetry": 0.17}, "O1": {"Vzz_1e21_V_per_m2": -14.5, "asymmetry": 0.32, "isotope": "17O", "quadrupole_coupling_size_MHz": 8.96, "highest_NQR_line_MHz": 2.64}, "O2": {"Vzz_1e21_V_per_m2": -14.2, "asymmetry": 0.34, "isotope": "17O", "quadrupole_coupling_size_MHz": 8.77, "highest_NQR_line_MHz": 2.57}, "N1": {"Vzz_1e21_V_per_m2": 6.24, "asymmetry": 0.72, "Vzz_axis": "at 49° to its shortest bond (to C)", "isotope": "14N", "quadrupole_coupling_size_MHz": 3.08, "highest_NQR_line_MHz": 2.87}, "N2": {"Vzz_1e21_V_per_m2": 6.26, "asymmetry": 0.86, "Vzz_axis": "at 48° to its shortest bond (to C)", "isotope": "14N", "quadrupole_coupling_size_MHz": 3.09, "highest_NQR_line_MHz": 2.99}, "N3": {"Vzz_1e21_V_per_m2": -8.14, "asymmetry": 0.72, "Vzz_axis": "at 50° to its shortest bond (to N)", "isotope": "14N", "quadrupole_coupling_size_MHz": 4.02, "highest_NQR_line_MHz": 3.74}, "N4": {"Vzz_1e21_V_per_m2": -9.26, "asymmetry": 0.47, "Vzz_axis": "at 51° to its shortest bond (to N)", "isotope": "14N", "quadrupole_coupling_size_MHz": 4.58, "highest_NQR_line_MHz": 3.97}, "N5": {"Vzz_1e21_V_per_m2": 6.15, "asymmetry": 0.75, "Vzz_axis": "at 48° to its shortest bond (to C)", "isotope": "14N", "quadrupole_coupling_size_MHz": 3.04, "highest_NQR_line_MHz": 2.85}, "N6": {"Vzz_1e21_V_per_m2": -9.22, "asymmetry": 0.48, "Vzz_axis": "at 51° to its shortest bond (to N)", "isotope": "14N", "quadrupole_coupling_size_MHz": 4.56, "highest_NQR_line_MHz": 3.97}, "N7": {"Vzz_1e21_V_per_m2": -6.66, "asymmetry": 0.69, "Vzz_axis": "at 87° to the line to its nearest atom, an H", "isotope": "14N", "quadrupole_coupling_size_MHz": 3.29, "highest_NQR_line_MHz": 3.04}, "N8": {"Vzz_1e21_V_per_m2": -8.14, "asymmetry": 0.73, "Vzz_axis": "at 50° to its shortest bond (to N)", "isotope": "14N", "quadrupole_coupling_size_MHz": 4.02, "highest_NQR_line_MHz": 3.75}, "N9": {"Vzz_1e21_V_per_m2": 6.24, "asymmetry": 0.71, "Vzz_axis": "at 49° to its shortest bond (to C)", "isotope": "14N", "quadrupole_coupling_size_MHz": 3.08, "highest_NQR_line_MHz": 2.86}, "N10": {"Vzz_1e21_V_per_m2": -6.52, "asymmetry": 0.71, "Vzz_axis": "at 87° to the line to its nearest atom, an H", "isotope": "14N", "quadrupole_coupling_size_MHz": 3.22, "highest_NQR_line_MHz": 2.98}, "H1": {"Vzz_1e21_V_per_m2": 2.83, "asymmetry": 0.02, "isotope": "2H", "quadrupole_coupling_size_MHz": 0.195, "highest_NQR_line_MHz": 0.148}, "H2": {"Vzz_1e21_V_per_m2": 2.75, "asymmetry": 0.03, "isotope": "2H", "quadrupole_coupling_size_MHz": 0.19, "highest_NQR_line_MHz": 0.144}, "H3": {"Vzz_1e21_V_per_m2": 2.78, "asymmetry": 0.04, "isotope": "2H", "quadrupole_coupling_size_MHz": 0.192, "highest_NQR_line_MHz": 0.146}, "H4": {"Vzz_1e21_V_per_m2": 2.76, "asymmetry": 0.03, "isotope": "2H", "quadrupole_coupling_size_MHz": 0.191, "highest_NQR_line_MHz": 0.145}, "H5": {"Vzz_1e21_V_per_m2": 2.69, "asymmetry": 0.04, "isotope": "2H", "quadrupole_coupling_size_MHz": 0.186, "highest_NQR_line_MHz": 0.141}, "H6": {"Vzz_1e21_V_per_m2": 2.67, "asymmetry": 0.04, "isotope": "2H", "quadrupole_coupling_size_MHz": 0.185, "highest_NQR_line_MHz": 0.14}, "H7": {"Vzz_1e21_V_per_m2": 2.72, "asymmetry": 0.05, "isotope": "2H", "quadrupole_coupling_size_MHz": 0.188, "highest_NQR_line_MHz": 0.143}, "H8": {"Vzz_1e21_V_per_m2": 2.44, "asymmetry": 0.26, "isotope": "2H", "quadrupole_coupling_size_MHz": 0.168, "highest_NQR_line_MHz": 0.137}, "H9": {"Vzz_1e21_V_per_m2": 2.45, "asymmetry": 0.26, "isotope": "2H", "quadrupole_coupling_size_MHz": 0.17, "highest_NQR_line_MHz": 0.138}, "H10": {"Vzz_1e21_V_per_m2": 2.83, "asymmetry": 0.03, "isotope": "2H", "quadrupole_coupling_size_MHz": 0.196, "highest_NQR_line_MHz": 0.148}, "H11": {"Vzz_1e21_V_per_m2": 2.83, "asymmetry": 0.04, "isotope": "2H", "quadrupole_coupling_size_MHz": 0.195, "highest_NQR_line_MHz": 0.148}, "H12": {"Vzz_1e21_V_per_m2": 2.81, "asymmetry": 0.03, "isotope": "2H", "quadrupole_coupling_size_MHz": 0.194, "highest_NQR_line_MHz": 0.147}}}, "ground_state": {"method": "r²SCAN+rVV10", "program": "dft", "energy_above_hull_meV_per_atom": 193, "magnetic_order": "none"}, "notes_on_the_results": {"notes": ["By Löwdin's projections, N3's p orbital along the axis of Vzz holds 1.45 electrons, and the two across it 1.09 each on average; N4's p orbital along the axis of Vzz holds 1.49 electrons, and the two across it 1.05 each on average; N6's p orbital along the axis of Vzz holds 1.48 electrons, and the two across it 1.05 each on average. These counts move charge from anions to cations, so they compare only between sites with like neighbours, and to about 0.03 electron. In our tests such counts followed large changes of a gradient, but not always those of about 10%.", "Where the asymmetry is near 1, Vzz's sign and axis say little.", "The remaining notes are on the crystal's structure and ground state.", "Its volume ends 6% smaller than in the measured structure from which it began."]}, "run_times": {"this_property": ["r²SCAN+rVV10 single point with electric field gradients (66 atoms, 60 k-points): 35 s on 16 vCPUs (AMD EPYC).", "r²SCAN+rVV10 single point (66 atoms, 60 k-points): 58 s on 16 vCPUs (AMD EPYC).", "Together these used 25 vCPU-minutes."]}}